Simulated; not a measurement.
{"formula": "K3TlCr2O8", "space_group": "P-3m1", "property": "spin–orbit splittings at the band edges", "method": {"name": "r²SCAN with spin–orbit coupling", "program": "dft", "known_error": "In our tests on 11 semiconductors with no atom heavier than tellurium, r²SCAN's split-off energies were typically 5% under the measured ones (in Carrier and Wei, arXiv:cond-mat/0403409), while its gaps are usually too narrow, and its spin splittings have had only one test against measurement (Sakano et al., arXiv:1205.3005)."}, "notes": ["The bands, and so the gap, were made self-consistent with spin–orbit coupling, with no atom moved.", "The crystal has an inversion, which with time reversal keeps every level twofold, so no band's spins are split.", "The remaining notes are on the crystal's structure and ground state.", "In a chromate or an alkali metal's vanadate, the gap in r²SCAN can be too wide, as four were by 15 to 23% in our tests."], "structure": {"cell": {"a": 5.933, "c": 8.213}, "sites": [["K", "1a", 0, 0, 0], ["K", "2d", "1/3", "2/3", 0.3072], ["Tl", "1b", 0, 0, 0.5], ["Cr", "2d", "1/3", "2/3", 0.8003], ["O", "2d", "1/3", "2/3", 0.9976], ["O", "6i", 0.1824, 0.8176, 0.7316]], "relaxed_in": "r²SCAN", "starting_structure": "a calculated one from the Alexandria database"}, "values": {"r²SCAN_gap_without_the_coupling_eV": 2.64, "r²SCAN_gap_with_the_coupling_eV": 2.61, "valence_top_at": "K", "conduction_bottom_at": "L", "valence_spin_splitting_meV": 0, "valence_spin_splitting_coefficient_α_eV_Å": 0, "conduction_spin_splitting_meV": 0, "conduction_spin_splitting_coefficient_α_eV_Å": 0}, "ground_state": {"method": "r²SCAN", "program": "dft", "energy_above_hull_meV_per_atom": 44, "magnetic_order": "none"}, "notes_on_the_results": {"notes": ["Without the coupling, neither edge is a threefold level that lies clear of the other bands, so no split-off energy is given."]}, "run_times": {"this_property": ["r²SCAN+SOC single point with band energies (14 atoms, 36 k-points, with a search for the band edges over many further k-points): 10 s on 16 vCPUs (Intel Xeon)."]}}